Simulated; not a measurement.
{"material": "amorphous SiO₂/largely crystalline HfO₂ with an oxide layer of 50% Be and 50% In", "family": "dipole layers between amorphous silica and largely crystalline hafnia", "design": {"dopant": "Be", "codopant": "In", "share": 50}, "added_cations_1e14_per_cm2": {"Be": 3.63, "In": 3.63}, "method": "Learned potentials made this structure. NEP89 quenched the two films, and PET-MAD relaxed them, and then, with every mass set to 25 u, melted the middle of the stack at 5000 K, held it at 3200 K for 4.5 ps, cooled it to 1400 K in 9 ps and then to 100 K, and relaxed it. r²SCAN at 500 eV (PAW, Γ point, dipole correction) then relaxed it for up to 12 steps, towards 0.12 eV/Å. Atoms tagged 0 stayed where the potentials put them, and those tagged 2 moved as one body. The undoped stacks' and crystalline oxides' values were calculated beforehand in the DFT code, with the same PAW files. A threshold shift is the vacuum step of a blank, which is the same stack with a layer of HfO₂, less this stack's.", "check_against_measurements": "This method missed its check: for six elements, differences between mean shifts were 0.32 V off, where 0.25 was allowed and predicting no change gives 0.44. That supports a large change's direction, and not its size. The other quantities are unchecked. No measured shift was compared for Be. No measured shift was compared for In.", "limits": "There is no silicon channel, gate metal or fixed charge, and the layer was put at the interface by hand. The potentials have no explicit long-range electrostatics. PET-MAD's energies favour large dipoles more than r²SCAN's do, so it probably exaggerates differences between layers. The slab's free faces can set its gap. The melt's height is fixed by an assumed volume for each oxide, which the added thickness mostly repeats.", "note": "This is one small glass. Its step scatters from glass to glass by 0.6 to 1.2 V, depending on the layer, so only the mean of many is a prediction. A state's shares are as the DFT code divides it among the atoms, and another division would give other shares.", "zero_of_the_shifts": "The blank only adds HfO₂ to HfO₂, which should shift nothing, yet its vacuum step lies 0.26 ± 0.05 V from that of the stack with no layer, for an unknown cause. So the zero of these shifts is unsure by about that much, and those from the blank were mostly more negative than the measured ones. This layer's mean shift is negative from the blank and positive from the stack with no layer, so the calculation doesn't show which way it moves a threshold.", "threshold_shift_of_all_cells_V": {"mean": -0.078, "standard_error": 0.077, "cells": 125, "mean_from_the_stack_with_no_layer": 0.182}, "r2SCAN": {"vacuum_step_hafnia_less_silica_eV": -0.783, "slab_gap_eV": 2.96, "highest_filled_state_shares": {"Si": 0.0, "O": 0.95, "Hf": 0.05, "Be": 0.0, "In": 0.0}, "lowest_empty_state_shares": {"Si": 0.01, "O": 0.52, "Hf": 0.11, "Be": 0.01, "In": 0.35}, "threshold_shift_V": -1.049, "largest_force_left_eV_per_angstrom": 0.104, "dopants": {"Be": {"effective_coordination_number": 2.97, "oxygen_bond_angstrom": 1.559, "share_of_its_oxygens_on_Si": 0.33, "share_of_its_oxygens_on_Hf": 0.83}, "In": {"effective_coordination_number": 4.37, "oxygen_bond_angstrom": 2.107, "share_of_its_oxygens_on_Si": 0.44, "share_of_its_oxygens_on_Hf": 0.69}}, "Si_O_Si_bridges": 42, "oxygens_on_one_Si": 12, "O_O_bonds": 0}, "structure_from_the_learned_potentials": {"cell_angstrom": [10.5, 10.5, 28.0], "elements": "Si O O O O Si O Si O O O O O O O O Si O O O O Si Si O Si Si Si Si O O O O O O O O O Si O O O Si Si O O O Si O Si Si Si Si O O Si O O O O O O O Si Si O O Si Si O Si O O Hf O O O Hf O O Hf O Hf Hf Hf O O O Hf Hf Hf O O O O O O O O O O O Hf O Hf Hf O O O Hf Hf O Hf O Hf O O O O O Hf Hf O O O O O Hf O O O O Hf Hf O Hf O O O O O O O Hf Hf O Be In O Be O O O Be O O O Be In O In In O", "tags": "111110011001101000000000011101110111111111001001100110110110101100000001212111111121211212121212122122221121111111212222212221112212211122221222111111111111111111", "positions_angstrom": [[1.688, 9.37, 11.241], [5.959, 4.321, 11.255], [7.867, 8.39, 13.094], [2.075, 7.909, 10.734], [4.26, 0.33, 10.329], [8.188, 0.898, 6.754], [1.486, 5.811, 5.105], [4.983, 0.988, 11.652], [9.047, 6.432, 11.814], [5.612, 6.841, 7.101], [10.018, 4.666, 8.364], [8.382, 3.158, 10.446], [8.897, 5.829, 14.454], [2.063, 1.444, 7.725], [8.478, 8.638, 10.498], [3.98, 1.221, 5.776], [5.26, 0.381, 6.347], [0.76, 6.857, 7.42], [5.217, 0.581, 7.947], [10.128, 4.132, 5.858], [8.543, 2.496, 7.08], [6.962, 6.324, 7.9], [1.515, 7.2, 6.014], [6.756, 0.891, 5.942], [4.861, 9.972, 9.055], [2.579, 6.341, 10.828], [9.506, 2.031, 10.375], [9.646, 0.203, 11.968], [9.312, 0.175, 5.779], [6.363, 1.748, 11.32], [0.82, 1.674, 17.915], [4.148, 6.152, 10.389], [3.102, 7.544, 6.228], [0.235, 9.535, 12.016], [5.292, 10.218, 12.67], [3.446, 7.67, 17.147], [6.238, 9.406, 9.664], [4.184, 2.866, 13.931], [1.534, 10.4, 9.975], [10.487, 1.88, 9.117], [6.418, 5.51, 9.149], [4.068, 9.22, 13.225], [1.259, 4.335, 5.818], [4.125, 8.691, 8.362], [1.632, 5.625, 9.698], [7.865, 5.227, 7.034], [2.407, 1.551, 6.094], [6.522, 6.938, 11.33], [9.81, 5.823, 13.101], [0.943, 5.465, 8.241], [9.067, 4.085, 7.113], [7.725, 9.133, 9.11], [6.317, 8.095, 17.933], [0.387, 9.993, 7.644], [7.95, 7.624, 11.679], [2.428, 5.783, 12.317], [1.448, 0.438, 5.398], [8.866, 0.541, 10.584], [4.978, 1.936, 14.988], [7.754, 7.709, 8.333], [10.442, 1.741, 11.823], [8.077, 10.421, 8.099], [7.096, 3.203, 11.531], [5.705, 5.766, 10.568], [0.643, 8.482, 5.461], [5.111, 9.277, 6.022], [0.287, 9.986, 6.021], [4.492, 8.036, 6.906], [2.027, 2.975, 5.361], [0.948, 0.635, 8.645], [1.867, 4.512, 7.321], [8.635, 0.371, 13.192], [8.304, 9.544, 21.357], [0.258, 1.92, 15.143], [4.423, 9.537, 22.843], [5.81, 2.426, 18.763], [9.815, 0.712, 18.784], [0.481, 9.453, 18.593], [8.633, 2.372, 19.27], [1.81, 2.664, 16.576], [5.946, 0.052, 17.674], [4.566, 7.604, 18.813], [0.469, 0.782, 22.454], [2.133, 5.97, 17.143], [7.189, 0.795, 21.074], [8.336, 6.419, 19.265], [8.767, 7.441, 16.943], [5.72, 0.79, 22.467], [9.871, 7.76, 15.307], [3.061, 6.028, 21.363], [0.951, 7.733, 16.496], [1.614, 9.53, 22.881], [8.656, 4.57, 17.463], [4.423, 6.032, 22.844], [3.299, 2.54, 19.24], [1.615, 6.027, 22.882], [3.312, 0.698, 16.986], [6.868, 6.044, 22.895], [1.618, 2.529, 22.881], [3.186, 5.967, 19.073], [4.473, 4.287, 20.879], [0.471, 7.78, 22.458], [4.469, 0.785, 20.882], [0.47, 4.28, 22.457], [4.418, 0.93, 18.815], [2.597, 6.024, 15.042], [4.426, 2.539, 22.836], [6.385, 6.225, 15.529], [8.921, 0.962, 15.255], [9.801, 7.683, 18.715], [2.749, 9.762, 12.411], [5.253, 0.187, 15.744], [8.597, 0.932, 17.204], [7.56, 2.847, 17.644], [9.716, 0.794, 20.87], [0.431, 6.034, 18.386], [9.72, 7.789, 20.874], [4.473, 7.78, 20.885], [9.673, 9.544, 22.828], [5.72, 4.29, 22.469], [8.306, 6.043, 21.363], [3.94, 9.556, 14.815], [7.191, 7.792, 21.077], [6.869, 2.541, 22.889], [6.866, 9.541, 22.886], [8.353, 9.527, 19.111], [4.613, 4.172, 18.678], [5.685, 5.921, 18.991], [1.942, 0.78, 21.066], [9.674, 6.038, 22.836], [3.546, 9.512, 19.181], [8.304, 2.544, 21.358], [3.059, 9.531, 21.364], [9.846, 9.667, 15.265], [7.171, 6.128, 17.578], [7.048, 10.278, 14.988], [9.718, 4.292, 20.873], [1.947, 7.779, 21.073], [7.191, 4.297, 21.079], [1.943, 4.28, 21.068], [0.747, 4.348, 16.642], [9.677, 2.54, 22.83], [5.722, 7.787, 22.472], [3.059, 2.532, 21.359], [4.985, 4.277, 13.952], [7.024, 9.446, 18.211], [2.162, 9.387, 17.356], [4.066, 2.084, 12.474], [7.52, 9.763, 13.602], [0.458, 6.899, 13.678], [6.146, 4.295, 17.236], [2.62, 2.933, 14.464], [10.15, 4.859, 17.645], [7.748, 3.427, 12.957], [7.786, 2.675, 15.599], [4.38, 7.676, 13.085], [1.898, 6.243, 13.666], [7.177, 4.444, 14.649], [0.002, 4.47, 12.656], [4.579, 6.288, 14.574], [0.818, 2.875, 13.423], [3.243, 4.136, 17.125]]}, "structure_after_r2SCAN": {"cell_angstrom": [10.5, 10.5, 28.0], "elements": "Si O O O O Si O Si O O O O O O O O Si O O O O Si Si O Si Si Si Si O O O O O O O O O Si O O O Si Si O O O Si O Si Si Si Si O O Si O O O O O O O Si Si O O Si Si O Si O O Hf O O O Hf O O Hf O Hf Hf Hf O O O Hf Hf Hf O O O O O O O O O O O Hf O Hf Hf O O O Hf Hf O Hf O Hf O O O O O Hf Hf O O O O O Hf O O O O Hf Hf O Hf O O O O O O O Hf Hf O Be In O Be O O O Be O O O Be In O In In O", "tags": "111110011001101000000000011101110111111111001001100110110110101100000001212111111121211212121212122122221121111111212222212221112212211122221222111111111111111111", "positions_angstrom": [[1.599, 9.304, 11.192], [5.879, 4.249, 11.202], [7.8, 8.127, 13.145], [2.022, 7.868, 10.64], [4.166, 0.259, 10.3], [8.188, 0.898, 6.754], [1.486, 5.811, 5.105], [4.853, 0.864, 11.657], [8.839, 6.191, 11.706], [5.612, 6.841, 7.101], [10.018, 4.666, 8.364], [8.246, 3.018, 10.377], [8.637, 5.566, 14.342], [2.063, 1.444, 7.725], [8.399, 8.555, 10.571], [3.98, 1.221, 5.776], [5.26, 0.381, 6.347], [0.76, 6.857, 7.42], [5.217, 0.581, 7.947], [10.128, 4.132, 5.858], [8.543, 2.496, 7.08], [6.962, 6.324, 7.9], [1.515, 7.2, 6.014], [6.756, 0.891, 5.942], [4.861, 9.972, 9.055], [2.51, 6.306, 10.818], [9.391, 1.909, 10.332], [9.462, 0.011, 11.878], [9.312, 0.175, 5.779], [6.212, 1.654, 11.31], [0.372, 1.398, 17.833], [4.06, 6.054, 10.358], [3.102, 7.544, 6.228], [0.129, 9.419, 11.933], [5.183, 10.048, 12.611], [3.023, 7.419, 17.044], [6.239, 9.427, 9.673], [3.923, 2.645, 13.946], [1.495, 10.388, 9.972], [10.439, 1.84, 9.12], [6.385, 5.491, 9.123], [3.952, 9.039, 13.15], [1.259, 4.335, 5.818], [4.125, 8.691, 8.362], [1.578, 5.57, 9.705], [7.865, 5.227, 7.034], [2.407, 1.551, 6.094], [6.374, 6.906, 11.281], [9.584, 5.6, 13.016], [0.943, 5.465, 8.241], [9.067, 4.085, 7.113], [7.729, 9.137, 9.141], [5.876, 7.829, 17.835], [0.387, 9.993, 7.644], [7.838, 7.46, 11.666], [2.298, 5.778, 12.304], [1.448, 0.438, 5.398], [8.753, 0.402, 10.458], [4.7, 1.725, 15.022], [7.754, 7.709, 8.333], [10.227, 1.577, 11.802], [8.077, 10.421, 8.099], [6.978, 3.092, 11.477], [5.62, 5.695, 10.524], [0.643, 8.482, 5.461], [5.111, 9.277, 6.022], [0.287, 9.986, 6.021], [4.492, 8.036, 6.906], [2.027, 2.975, 5.361], [0.948, 0.635, 8.645], [1.867, 4.512, 7.321], [8.4, 0.132, 13.066], [7.826, 9.258, 21.252], [-0.033, 1.679, 15.087], [3.946, 9.251, 22.739], [5.357, 2.162, 18.642], [9.368, 0.436, 18.689], [0.032, 9.178, 18.493], [8.171, 2.095, 19.167], [1.49, 2.369, 16.576], [5.551, -0.221, 17.633], [4.117, 7.341, 18.719], [-0.008, 0.496, 22.349], [1.722, 5.711, 17.047], [6.711, 0.509, 20.969], [7.897, 6.138, 19.159], [8.346, 7.208, 16.831], [5.243, 0.504, 22.363], [9.442, 7.559, 15.184], [2.584, 5.742, 21.258], [0.532, 7.47, 16.368], [1.137, 9.244, 22.777], [8.256, 4.308, 17.311], [3.946, 5.745, 22.74], [2.826, 2.265, 19.1], [1.138, 5.741, 22.777], [2.89, 0.453, 16.88], [6.391, 5.757, 22.791], [1.141, 2.242, 22.776], [2.733, 5.721, 18.974], [3.996, 4.001, 20.775], [-0.006, 7.494, 22.354], [3.992, 0.499, 20.777], [-0.007, 3.994, 22.353], [3.965, 0.665, 18.717], [2.266, 5.804, 14.959], [3.949, 2.253, 22.732], [6.065, 6.006, 15.414], [8.621, 0.758, 15.173], [9.358, 7.414, 18.614], [2.643, 9.65, 12.38], [5.012, -0.052, 15.691], [8.178, 0.682, 17.094], [7.145, 2.594, 17.536], [9.239, 0.508, 20.766], [-0.011, 5.778, 18.242], [9.243, 7.502, 20.77], [3.996, 7.493, 20.78], [9.196, 9.257, 22.724], [5.243, 4.004, 22.365], [7.829, 5.757, 21.258], [3.755, 9.314, 14.739], [6.714, 7.505, 20.972], [6.392, 2.255, 22.785], [6.389, 9.255, 22.782], [7.907, 9.245, 19.015], [4.206, 3.912, 18.587], [5.241, 5.665, 18.895], [1.465, 0.494, 20.961], [9.197, 5.752, 22.731], [3.076, 9.242, 19.077], [7.827, 2.258, 21.254], [2.582, 9.245, 21.26], [9.52, 9.473, 15.24], [6.747, 5.881, 17.484], [6.772, 10.049, 14.881], [9.241, 4.006, 20.769], [1.47, 7.492, 20.968], [6.714, 4.011, 20.974], [1.466, 3.993, 20.963], [0.386, 4.056, 16.549], [9.199, 2.254, 22.726], [5.245, 7.501, 22.367], [2.582, 2.245, 21.255], [4.718, 4.054, 13.896], [6.6, 9.157, 18.127], [1.716, 9.126, 17.238], [3.882, 1.882, 12.482], [7.324, 9.524, 13.538], [0.151, 6.743, 13.597], [5.742, 4.053, 17.148], [2.357, 2.686, 14.454], [9.752, 4.588, 17.49], [7.641, 3.298, 12.9], [7.417, 2.424, 15.486], [4.294, 7.506, 12.991], [1.585, 6.101, 13.604], [6.905, 4.238, 14.586], [-0.076, 4.329, 12.57], [4.241, 6.06, 14.455], [0.554, 2.7, 13.436], [2.88, 3.905, 17.031]]}, "run_times": ["melt and quench of 2 cells with the learned potential PET-MAD, 64 runs (162 atoms): 2,107 to 5,176 s each on 4 vCPUs (AMD EPYC, Intel Xeon).", "r²SCAN relaxation, 128 runs (162 atoms): 114 to 849 s each on 16 vCPUs (AMD EPYC, Intel Xeon).", "HSE06 single point, 4 runs (162 atoms): 663 to 802 s each on 16 vCPUs (Intel Xeon)."]}